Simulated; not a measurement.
{"formula": "Cs2Th(BO3)2", "space_group": "R-3m", "property": "band gap", "method": {"name": "HSE06, without phonons or spin–orbit coupling, but for the values that name the coupling", "program": "dft", "known_error": "In our tests on crystals other than halides to which it gave 4 to 6 eV, HSE06 missed 14 measured band gaps by 0.4 eV on average, nearly always too narrow, and 28 edges of absorption by as much, either way."}, "notes": ["The change that spin–orbit coupling makes to the gap is from HSE06 made self-consistent with it."], "values": {"band_gap_eV": 5.8, "gap_type": "direct", "valence_top_at": "Γ", "conduction_bottom_at": "Γ", "least_direct_gap_eV": 5.8, "band_gap_with_spin_orbit_eV": 5.8, "least_direct_gap_with_spin_orbit_eV": 5.8}, "structure": {"cell": {"a": 5.666, "c": 20.616}, "sites": [["Cs", "6c", 0, 0, 0.2111], ["Th", "3a", 0, 0, 0], ["B", "6c", 0, 0, 0.3983], ["O", "18h", 0.141, 0.859, 0.6014]], "relaxed_in": "r²SCAN", "starting_structure": "a calculated one, made by putting other elements into a structure from the Materials Project or the Crystallography Open Database and relaxing it with the learned potential PET-OMat"}, "ground_state": {"method": "r²SCAN", "program": "dft", "energy_above_hull_meV_per_atom": 25, "band_gap_eV": 4.8, "band_gap_with_spin_orbit_eV": 4.8, "magnetic_order": "none"}, "run_times": {"this_property": ["HSE06 single point with band energies (11 atoms, 36 k-points, bands at 2 k-points): 14 s on 16 vCPUs (Intel Xeon).", "HSE06 single point (11 atoms, 25 k-points): 7 s on 16 vCPUs (Intel Xeon).", "HSE06+SOC single point (11 atoms, 25 k-points): 41 s on 16 vCPUs (Intel Xeon).", "Together these used 17 vCPU-minutes."]}}